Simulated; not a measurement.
{"molecule": "Rh(hfac)(C2H4)2", "what": "How bis(ethylene)(hexafluoroacetylacetonato)rhodium ionises, takes up an electron and breaks into ions, in the gas", "formula": "C9H9F6O2Rh", "ligands": {"hfac": "hexafluoroacetylacetonato", "C2H4": "ethylene"}, "about": "Each species is calculated as one molecule in vacuum, in its lowest form found. Molecules are chosen to fill series, and some have never been made.", "series": ["The ions of Rh(C2H4)2X, in the gas", "The ions of Rh(hfac)(C2H4)ₙ, in the gas", "Ions by the loss of X from Rh(C2H4)2X, in the gas", "Ions by the loss of hfac from Rh(hfac)(C2H4)ₙ, in the gas", "Ions by the loss of C2H4 from Rh(C2H4)2X, in the gas"], "method": {"program": "PySCF 2.15.1, with density fitting. Our own code converges most of its orbitals, by direct minimisation, moves the atoms, and does some of its sums in a faster order.", "structures": "Relaxed in ωB97X-D3(BJ) and def2-TZVP (def2-SVP on C and H past 12 atoms), with core potentials beyond Kr, and with diffuse s and p functions for an anion. Differences of its forces gave the harmonic vibrations. Hirshfeld's charges and spins rest on spherical, spin-restricted Hartree–Fock atoms in their ground configurations, with fractional fillings.", "search": "A neutral's shapes, conformers and spins were searched with the learned potential OrbMol-v2, and then with DFT. Each ion was relaxed in its likely spins, first in def2-SVP, from the neutral's structure, from forms that the potential proposed and, with up to 8 atoms, from stretched and bent ones. It's the lowest form that any start reached, even if its bonds changed. Other isomers weren't searched for, and may lie lower.", "energies": "Differences of single points on those structures, with all electrons and scalar relativity (X2C), in x2c-TZVPPall with diffuse s, p and d functions (on H, x2c-TZVPall with a diffuse s). Each electronic state is the lowest found in ωB97X-D3(BJ), and the other methods start from it. Open shells are unrestricted, and so is a singlet where that was found to lower it. The main method is ωB97M-V, whose VV10 term is added after convergence, and B2GP-PLYP is a double hybrid. Each species has the spin that is lowest in ωB97M-V, unless all three other functionals put another lower. PBE0, and r²SCAN more so, tend to spread a hole or an extra electron too widely, which makes such ions too stable. An anion counts only if it holds its electron, in ωB97M-V and at its own structure, since the energy of one that doesn't depends on the basis.", "shared_terms": "Every method's value includes the same spin–orbit shift, from two-component X2C with Boettger's screening, in a split-valence basis, with 30% exact and 70% non-collinear Slater exchange, whose spin part is scaled where a transition metal's spin would otherwise change. In tests that scaling itself lowered a state by up to 0.14 eV (2% of an ionisation energy), and which states had it isn't recorded. The shift can also miss much of a degenerate level's lowering, which matters most in small radicals of heavy metals. Adiabatic values and thresholds are for 0 K, with the same unscaled zero-point energies. Vertical ones have none. An affinity is positive where the anion lies below the neutral.", "neutrals_whose_search_was_refined_in_PBE0-D3(BJ)_in_dft": ["Rh(hfac)(C2H4)2", "Rh(C2H4)2", "hfac", "Rh(hfac)(C2H4)", "C2H4"]}, "checks_against_measurements": ["On 24 measured vertical ionisation energies of transition metals' compounds (d⁰ and d¹⁰ halides and oxides, metallocenes and two carbonyls), ωB97M-V is off by a mean of 0.22 eV (2.3%), which passes the limit of 5% that was set beforehand, as do its trends. It had no case like this one, so this counts as unchecked.", "On 23 measured adiabatic ionisation energies of transition metals' compounds (small oxides, carbonyls, Cp compounds and three monofluorides), ωB97M-V is off by a mean of 0.22 eV (2.9%), which passes the limit of 5% that was set beforehand, as do its trends. It had no case like this one, so this counts as unchecked.", "On 36 measured adiabatic electron affinities of transition metals' compounds (mostly oxides and carbonyls, with only two halides), ωB97M-V is off by a mean of 0.20 eV (9.8%), which passes the limit of 12% that was set beforehand, as do its trends. It had no case like this one, so this counts as unchecked.", "On 14 measured vertical detachment energies (two thirds of them of metal halides' closed-shell anions), ωB97M-V is off by a mean of 0.13 eV (2.7%), but that is too few to judge. It gave no value for 1 more. Its mean signed error is -2.0%, and its largest is 0.22 eV. Its differences between related molecules are 17% off, and 5 of the 5 that are clearly not zero have the right sign. The other methods' mean errors are PBE0-D3(BJ) 11.1% on 14, r²SCAN-D4 15.0% on 14, B2GP-PLYP-D3(BJ) 5.4% on 14, CCSD(T) 1.2% on 14.", "On 16 measured thresholds of dissociative ionisation (of halomethanes, three hydrides and three carbonyls), ωB97M-V is off by a mean of 0.25 eV (2.1%), which passes the limit of 3% that was set beforehand, as do its trends. It had no case like this one, so this counts as unchecked.", "Vertical affinities and the other thresholds have no check of their own."], "check_of_the_search": "120 of these molecules, of up to 25 atoms, were drawn at random and calculated again from other starts, with twice the search. Of 63 main-group ones, 59 kept their ionisation energies and adiabatic affinity within 0.05 eV (about 0.5% of an ionisation energy), and in 1 a value changed by over 0.2 eV or only one search found the ion. Of 57 with a transition metal, 54 kept their ionisation energies and adiabatic affinity within 0.05 eV (about 0.5% of an ionisation energy), and in none a value changed by over 0.2 eV or only one search found the ion.", "check_in_a_second_code": "Psi4 1.11 repeated ωB97M-V's single points for 56 small molecules drawn at random, from its own first guess and with no search for the electronic state. Of 99 adiabatic ionisation energies and affinities, 88 agree within 0.02 eV (about 0.2% of an ionisation energy, or 1% of an affinity), and 9 differ by over 0.1 eV. In 8 of those Psi4's total energies are the higher, as they would be if it stopped in a higher state. The median difference is 0.3 meV. ", "doubts": ["Some of these results are doubtful; see the notes after them."], "ionisation": {"vertical_ionisation_energy": {"eV": {"ωB97M-V": 8.1, "PBE0-D3(BJ)": 8.0, "r²SCAN-D4": 7.97, "B2GP-PLYP-D3(BJ)": 8.34}, "agreement": "They agree on its sign, and span 0.37 eV (5% of ωB97M-V's).", "of_which_eV": {"spin–orbit": -0.01}}, "adiabatic_ionisation_energy": {"eV": {"ωB97M-V": 7.79, "PBE0-D3(BJ)": 7.79, "r²SCAN-D4": 7.82, "B2GP-PLYP-D3(BJ)": 8.14}, "agreement": "They agree on its sign, and span 0.35 eV (4% of ωB97M-V's).", "of_which_eV": {"zero-point": 0.0, "spin–orbit": -0.02}}, "the_ion's_relaxation_from_the_neutral's_structure_in_ωB97M-V_eV": -0.3, "the_orbital_that_is_emptied_in_ωB97M-V": {"percent_on": {"Rh 4d": 87, "Rh 5s": 4}, "rms_radius_Å": 1.2, "without_that_electron_it_is_a": "doublet"}}, "attachment": {"vertical_electron_affinity": {"eV": {"ωB97M-V": 1.06, "PBE0-D3(BJ)": 1.18, "r²SCAN-D4": 1.21, "B2GP-PLYP-D3(BJ)": 1.02}, "agreement": "They agree on its sign, and span 0.19 eV (18% of ωB97M-V's).", "of_which_eV": {"spin–orbit": 0.0}}, "adiabatic_electron_affinity": {"eV": {"ωB97M-V": 1.52, "PBE0-D3(BJ)": 1.61, "r²SCAN-D4": 1.72, "B2GP-PLYP-D3(BJ)": 1.51}, "agreement": "They agree on its sign, and span 0.21 eV (14% of ωB97M-V's).", "of_which_eV": {"zero-point": 0.1, "spin–orbit": 0.0}}, "anion's_vertical_detachment_energy": {"eV": {"ωB97M-V": 1.88, "PBE0-D3(BJ)": 1.96, "r²SCAN-D4": 1.94, "B2GP-PLYP-D3(BJ)": 1.77}, "agreement": "They agree on its sign, and span 0.19 eV (10% of ωB97M-V's).", "of_which_eV": {"spin–orbit": 0.0}}, "the_ion's_relaxation_from_the_neutral's_structure_in_ωB97M-V_eV": -0.37, "the_extra_electron's_orbital_in_the_relaxed_anion_in_ωB97M-V": {"percent_on": {"C 2p": 60, "O 2p": 30, "F 2p": 4, "beyond the free atoms' filled and partly filled shells": 4}, "rms_radius_Å": 2.0, "without_that_electron_it_is_a": "singlet"}}, "breaking": {"a_threshold_is": "The least energy that an electron has to bring, for two parts at rest in their lowest forms. An ion can appear later than that, since no barrier or rate of breaking is calculated, and attachment happens only at the molecule's resonances, which aren't calculated either. A negative threshold means that the step gives out energy. To break a bond into neutrals or an ion pair, an electron usually has to excite the molecule first, which can take several eV more than the energy given. Only the breaks that are listed were calculated, and another, such as one within a ligand or the loss of H2 or HX, may need less.", "breaks": [{"parts": [{"species": "Rh(C2H4)2", "name": "bis(ethylene)rhodium", "spins": {"Rh(C2H4)2": "doublet", "Rh(C2H4)2⁺": "singlet", "Rh(C2H4)2⁻": "singlet"}, "in_ωB97M-V_eV": {"adiabatic ionisation energy": 6.96, "adiabatic electron affinity": 0.9}}, {"species": "hfac", "name": "the neutral radical of the hexafluoroacetylacetonato ligand", "spins": {"hfac": "doublet", "hfac⁺": "singlet", "hfac⁻": "singlet"}, "in_ωB97M-V_eV": {"adiabatic ionisation energy, to hfac⁺ (rearranged)": 9.98, "adiabatic electron affinity": 4.0}, "notes": ["hfac⁺ has 1 new C–O contact at a bonding distance (1.57 Å).", "In the search's def2-SVP, the lowest form with the neutral's bonds is a triplet 0.9 eV higher, which may not be a minimum.", "In ωB97M-V the form found of hfac⁺ lies 0.07 eV above CF3C(O)CHCO and CF3⁺, so it's at best metastable, and a loose complex of those would be lower."]}], "thresholds": [{"bond dissociation energy at 0 K": "Rh(hfac)(C2H4)2 → Rh(C2H4)2 + hfac", "eV": {"ωB97M-V": 4.0, "PBE0-D3(BJ)": 4.01, "r²SCAN-D4": 4.27, "B2GP-PLYP-D3(BJ)": 4.39}, "agreement": "They agree on its sign, and span 0.39 eV (10% of ωB97M-V's).", "of_which_eV": {"zero-point": -0.21, "spin–orbit": 0.0}}, {"dissociative ionisation": "e⁻ + Rh(hfac)(C2H4)2 → Rh(C2H4)2⁺ + hfac + 2 e⁻", "eV": {"ωB97M-V": 10.96, "PBE0-D3(BJ)": 10.89, "r²SCAN-D4": 11.07, "B2GP-PLYP-D3(BJ)": 11.24}, "agreement": "They agree on its sign, and span 0.35 eV (3% of ωB97M-V's).", "of_which_eV": {"zero-point": -0.14, "spin–orbit": 0.0}, "dissociation_energy_of_Rh(hfac)(C2H4)2⁺_into_these_in_ωB97M-V_eV": 3.17}, {"dissociative ionisation": "e⁻ + Rh(hfac)(C2H4)2 → Rh(C2H4)2 + hfac⁺ (rearranged) + 2 e⁻", "eV": {"ωB97M-V": 13.98, "PBE0-D3(BJ)": 14.05, "r²SCAN-D4": 14.34, "B2GP-PLYP-D3(BJ)": 14.35}, "agreement": "They agree on its sign, and span 0.37 eV (3% of ωB97M-V's).", "of_which_eV": {"zero-point": -0.18, "spin–orbit": 0.0}, "dissociation_energy_of_Rh(hfac)(C2H4)2⁺_into_these_in_ωB97M-V_eV": 6.19}, {"dissociative attachment": "e⁻ + Rh(hfac)(C2H4)2 → Rh(C2H4)2⁻ + hfac", "eV": {"ωB97M-V": 3.1, "PBE0-D3(BJ)": 3.02, "r²SCAN-D4": 3.11, "B2GP-PLYP-D3(BJ)": 3.08}, "agreement": "They agree on its sign, and span 0.09 eV (3% of ωB97M-V's).", "of_which_eV": {"zero-point": -0.28, "spin–orbit": 0.0}, "dissociation_energy_of_Rh(hfac)(C2H4)2⁻_into_these_in_ωB97M-V_eV": 4.62}, {"dissociative attachment": "e⁻ + Rh(hfac)(C2H4)2 → Rh(C2H4)2 + hfac⁻", "eV": {"ωB97M-V": 0.0, "PBE0-D3(BJ)": 0.02, "r²SCAN-D4": 0.25, "B2GP-PLYP-D3(BJ)": 0.21}, "agreement": "They leave its sign open, as one is within 0.05 eV of zero, and span 0.25 eV.", "of_which_eV": {"zero-point": -0.2, "spin–orbit": 0.0}, "dissociation_energy_of_Rh(hfac)(C2H4)2⁻_into_these_in_ωB97M-V_eV": 1.52}, {"ion pair": "e⁻ + Rh(hfac)(C2H4)2 → Rh(C2H4)2⁺ + hfac⁻ + e⁻", "eV": {"ωB97M-V": 6.95, "PBE0-D3(BJ)": 6.9, "r²SCAN-D4": 7.05, "B2GP-PLYP-D3(BJ)": 7.07}, "agreement": "They agree on its sign, and span 0.17 eV (2% of ωB97M-V's).", "of_which_eV": {"zero-point": -0.13, "spin–orbit": 0.0}}]}, {"parts": [{"species": "Rh(hfac)(C2H4)", "name": "(ethylene)(hexafluoroacetylacetonato)rhodium", "spins": {"Rh(hfac)(C2H4)": "singlet", "Rh(hfac)(C2H4)⁺": "doublet", "Rh(hfac)(C2H4)⁻": "doublet"}, "in_ωB97M-V_eV": {"adiabatic ionisation energy": 7.9, "adiabatic electron affinity": 1.82}}, {"species": "C2H4", "name": "ethylene", "spins": {"C2H4": "singlet", "C2H4⁺": "doublet"}, "in_ωB97M-V_eV": {"adiabatic ionisation energy": 10.23}, "notes": ["No form of C2H4⁻ was found that holds its electron and lies less than 1 eV above C2H4, in ωB97X-D3(BJ) and without zero-point energy."]}], "thresholds": [{"bond dissociation energy at 0 K": "Rh(hfac)(C2H4)2 → Rh(hfac)(C2H4) + C2H4", "eV": {"ωB97M-V": 1.68, "PBE0-D3(BJ)": 1.81, "r²SCAN-D4": 1.96, "B2GP-PLYP-D3(BJ)": 2.01}, "agreement": "They agree on its sign, and span 0.33 eV (20% of ωB97M-V's).", "of_which_eV": {"zero-point": -0.13, "spin–orbit": -0.02}}, {"dissociative ionisation": "e⁻ + Rh(hfac)(C2H4)2 → Rh(hfac)(C2H4)⁺ + C2H4 + 2 e⁻", "eV": {"ωB97M-V": 9.57, "PBE0-D3(BJ)": 9.65, "r²SCAN-D4": 9.77, "B2GP-PLYP-D3(BJ)": 10.08}, "agreement": "They agree on its sign, and span 0.51 eV (5% of ωB97M-V's).", "of_which_eV": {"zero-point": -0.11, "spin–orbit": -0.04}, "dissociation_energy_of_Rh(hfac)(C2H4)2⁺_into_these_in_ωB97M-V_eV": 1.78}, {"dissociative ionisation": "e⁻ + Rh(hfac)(C2H4)2 → Rh(hfac)(C2H4) + C2H4⁺ + 2 e⁻", "eV": {"ωB97M-V": 11.91, "PBE0-D3(BJ)": 12.02, "r²SCAN-D4": 12.13, "B2GP-PLYP-D3(BJ)": 12.29}, "agreement": "They agree on its sign, and span 0.38 eV (3% of ωB97M-V's).", "of_which_eV": {"zero-point": -0.19, "spin–orbit": -0.02}, "dissociation_energy_of_Rh(hfac)(C2H4)2⁺_into_these_in_ωB97M-V_eV": 4.12}, {"dissociative attachment": "e⁻ + Rh(hfac)(C2H4)2 → Rh(hfac)(C2H4)⁻ + C2H4", "eV": {"ωB97M-V": -0.15, "PBE0-D3(BJ)": -0.07, "r²SCAN-D4": -0.03, "B2GP-PLYP-D3(BJ)": 0.02}, "agreement": "They leave its sign open, as one is within 0.05 eV of zero, and span 0.17 eV (113% of ωB97M-V's).", "of_which_eV": {"zero-point": -0.23, "spin–orbit": -0.01}, "dissociation_energy_of_Rh(hfac)(C2H4)2⁻_into_these_in_ωB97M-V_eV": 1.38}, {"ion pair": "e⁻ + Rh(hfac)(C2H4)2 → Rh(hfac)(C2H4)⁻ + C2H4⁺ + e⁻", "eV": {"ωB97M-V": 10.09, "PBE0-D3(BJ)": 10.14, "r²SCAN-D4": 10.14, "B2GP-PLYP-D3(BJ)": 10.3}, "agreement": "They agree on its sign, and span 0.21 eV (2% of ωB97M-V's).", "of_which_eV": {"zero-point": -0.29, "spin–orbit": -0.01}}]}], "notes": ["In ωB97M-V the lowest dissociative ionisation here is e⁻ + Rh(hfac)(C2H4)2 → Rh(hfac)(C2H4)⁺ + C2H4 + 2 e⁻, at 9.57 eV. It's the lowest in the other methods too.", "In ωB97M-V the lowest dissociative attachment here is e⁻ + Rh(hfac)(C2H4)2 → Rh(hfac)(C2H4)⁻ + C2H4, at -0.15 eV. It's the lowest in the other methods too."]}, "structures": [{"species": "Rh(hfac)(C2H4)2", "spin": "singlet", "in_ωB97X-D3(BJ)": {"parts": [{"part": "Rh", "count": 1, "Hirshfeld_charge_e": 0.36}, {"part": "hfac", "count": 1, "distances_Å": {"Rh–O": [2.066, 2.067]}, "Hirshfeld_charge_e": -0.32}, {"part": "C2H4", "count": 2, "distances_Å": {"Rh–C": [2.109, 2.109]}, "Hirshfeld_charge_e": -0.02}], "angles_degrees": {"C2H4–Rh–C2H4": [97], "C2H4–Rh–O": [87, 176], "O–Rh–O": [90]}, "zero_point_energy_eV": 4.871, "atoms_Å": "Rh 0.000 0.000 0.000; F 2.882 2.043 4.054; C 2.790 1.032 3.175; F 2.713 -0.112 3.871; F 3.923 1.009 2.456; C 1.572 1.165 2.231; O 1.471 0.196 1.437; C 0.757 2.299 2.346; C -0.358 2.520 1.526; C -1.184 3.811 1.738; F -2.457 3.499 2.026; F -1.178 4.548 0.617; F -0.712 4.575 2.735; O -0.812 1.804 0.599; H 1.001 3.040 3.102; C -1.867 -0.411 -0.891; C -1.054 0.256 -1.809; H -2.059 -1.483 -0.991; H -2.608 0.144 -0.306; H -1.152 1.338 -1.946; H -0.594 -0.281 -2.643; C 1.273 -1.391 -0.944; C 0.462 -2.057 -0.024; H 1.084 -1.474 -2.018; H 2.292 -1.099 -0.669; H 0.841 -2.291 0.977; H -0.376 -2.674 -0.361"}}, {"species": "Rh(hfac)(C2H4)2⁺", "spin": "doublet", "⟨S²⟩_in_ωB97M-V": 0.75, "spins_relaxed": ["doublet", "quartet"], "starts_relaxed": {"by the learned potential": 34, "by DFT": 4}, "in_ωB97X-D3(BJ)": {"parts": [{"part": "Rh", "count": 1, "Hirshfeld_charge_e": 0.62, "Hirshfeld_spin": 0.96}, {"part": "hfac", "count": 1, "distances_Å": {"Rh–O": [1.996, 1.997]}, "Hirshfeld_charge_e": -0.08, "Hirshfeld_spin": 0.03}, {"part": "C2H4", "count": 2, "distances_Å": {"Rh–C": [2.229, 2.229]}, "Hirshfeld_charge_e": 0.23, "Hirshfeld_spin": 0.0}], "angles_degrees": {"C2H4–Rh–C2H4": [98], "C2H4–Rh–O": [85, 177], "O–Rh–O": [92]}, "zero_point_energy_eV": 4.874, "atoms_Å": "Rh 0.000 0.000 0.000; F 4.320 1.319 -1.183; C 3.383 2.255 -1.364; F 3.656 2.931 -2.480; F 3.408 3.099 -0.328; C 1.996 1.570 -1.431; O 1.700 0.988 -0.340; C 1.244 1.635 -2.604; C -0.008 1.031 -2.728; C -0.778 1.122 -4.068; F -0.963 -0.113 -4.548; F -0.113 1.841 -4.972; F -1.970 1.687 -3.855; O -0.651 0.370 -1.852; H 1.650 2.176 -3.456; C -1.551 -1.600 0.047; C -2.135 -0.431 0.474; H -1.245 -2.371 0.760; H -1.603 -1.893 -1.007; H -2.308 -0.241 1.538; H -2.657 0.221 -0.236; C 1.092 -0.922 1.712; C 0.497 0.234 2.161; H 0.655 -1.902 1.925; H 2.126 -0.909 1.348; H -0.427 0.202 2.745; H 1.051 1.179 2.161"}}, {"species": "Rh(hfac)(C2H4)2⁻", "spin": "doublet", "⟨S²⟩_in_ωB97M-V": 0.78, "starts_relaxed": {"by the learned potential": 30, "by DFT": 3}, "in_ωB97X-D3(BJ)": {"parts": [{"part": "Rh", "count": 1, "Hirshfeld_charge_e": 0.43, "Hirshfeld_spin": 0.01}, {"part": "hfac", "count": 1, "distances_Å": {"Rh–O": [2.027, 2.029]}, "Hirshfeld_charge_e": -1.08, "Hirshfeld_spin": 0.98}, {"part": "C2H4", "count": 2, "distances_Å": {"Rh–C": [2.096, 2.096]}, "Hirshfeld_charge_e": -0.17, "Hirshfeld_spin": 0.0}], "angles_degrees": {"C2H4–Rh–C2H4": [97], "C2H4–Rh–O": [85, 178], "O–Rh–O": [93]}, "zero_point_energy_eV": 4.775, "atoms_Å": "Rh 0.000 0.000 0.000; F -3.498 0.041 3.201; C -3.426 -1.047 2.382; F -3.798 -2.111 3.139; F -4.426 -0.867 1.471; C -2.077 -1.202 1.740; O -1.749 -0.150 1.015; C -1.332 -2.365 1.947; C -0.070 -2.613 1.400; C 0.637 -3.906 1.694; F 0.919 -4.623 0.569; F -0.065 -4.741 2.502; F 1.844 -3.722 2.304; O 0.638 -1.826 0.613; H -1.767 -3.136 2.581; C 1.422 -0.215 -1.525; C 2.023 0.374 -0.401; H 1.202 0.384 -2.415; H 1.524 -1.292 -1.694; H 2.591 -0.248 0.300; H 2.279 1.439 -0.401; C -0.386 2.060 0.005; C -0.987 1.472 -1.119; H 0.514 2.675 -0.103; H -0.984 2.254 0.902; H -2.050 1.210 -1.092; H -0.563 1.620 -2.118"}}], "notes_on_the_results": {"doubts": ["The methods disagree on the spin of Rh(C2H4)2⁺: the triplet is lower in ωB97M-V, by up to 0.07 eV. The relaxed Rh(C2H4)2⁺ is taken as the singlet in every method."]}, "run_times": ["ωB97X-D3(BJ) relaxations of a neutral species, with its vibrations, and its single points in four functionals and with spin–orbit coupling, and its ions at that structure, its Hartree–Fock orbitals and its dipole in small fields, in PySCF (27 atoms): 2,521 s on 32 vCPUs (Intel Xeon).", "search over the ions' shapes, conformers and spins, with the learned potential OrbMol-v2, 5 runs (6 to 27 atoms): 25 to 218 s each on 4 vCPUs (AMD EPYC).", "ωB97X-D3(BJ) relaxations of a cation, with its vibrations, and its single points in four functionals and with spin–orbit coupling, in PySCF (27 atoms): 4,993 s on 32 vCPUs (AMD EPYC).", "ωB97X-D3(BJ) relaxations of an anion, with its vibrations, and its single points in four functionals and with spin–orbit coupling, in PySCF (27 atoms): 3,575 s on 32 vCPUs (AMD EPYC).", "ωB97X-D3(BJ) relaxations of a neutral species, with its vibrations, and its single points in four functionals and with spin–orbit coupling, and its ions at that structure, its Hartree–Fock orbitals and its dipole in small fields, in PySCF (13 atoms): 599 s on 8 vCPUs (AMD EPYC).", "ωB97X-D3(BJ) relaxations of a cation, with its vibrations, and its single points in four functionals and with spin–orbit coupling, in PySCF (13 atoms): 370 s on 8 vCPUs (Intel Xeon).", "ωB97X-D3(BJ) relaxations of an anion, with its vibrations, and its single points in four functionals and with spin–orbit coupling, in PySCF (13 atoms): 382 s on 8 vCPUs (AMD EPYC).", "ωB97X-D3(BJ) relaxations of a neutral species, with its vibrations, and its single points in four functionals and with spin–orbit coupling, and its ions at that structure, its Hartree–Fock orbitals and its dipole in small fields, in PySCF, 2 runs (14 to 21 atoms): 1,378 to 3,940 s each on 16 vCPUs (AMD EPYC).", "ωB97X-D3(BJ) relaxations of a cation, with its vibrations, and its single points in four functionals and with spin–orbit coupling, in PySCF, 2 runs (14 to 21 atoms): 1,197 to 3,070 s each on 16 vCPUs (AMD EPYC).", "ωB97X-D3(BJ) relaxations of an anion, with its vibrations, and its single points in four functionals and with spin–orbit coupling, in PySCF, 2 runs (14 to 21 atoms): 806 to 8,771 s each on 16 vCPUs (AMD EPYC, Intel Xeon).", "ωB97X-D3(BJ) relaxations of a neutral species, with its vibrations, and its single points in four functionals and with spin–orbit coupling, and its ions at that structure, its Hartree–Fock orbitals and its dipole in small fields, in PySCF (6 atoms): 58 s on 4 vCPUs (AMD EPYC).", "ωB97X-D3(BJ) relaxations of a cation, with its vibrations, and its single points in four functionals and with spin–orbit coupling, in PySCF (6 atoms): 63 s on 4 vCPUs (AMD EPYC).", "ωB97X-D3(BJ) relaxations of an anion, in PySCF (6 atoms): 246 s on 4 vCPUs (Intel Xeon)."]}